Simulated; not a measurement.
{"formula": "VSbF5", "space_group": "C2/c", "property": "electric field gradients and quadrupole couplings", "method": {"name": "r²SCAN+U (U = 1 eV on V)", "program": "dft", "known_error": "In our tests on 74 crystals, none a known magnet or with a U, 83 quadrupole couplings lay typically 10% from the measured ones, but small ones can be far off, and in four salts with nearly degenerate d orbitals Fe's Mössbauer splittings were mostly 1.6 to 3 times too large."}, "notes": ["The gradients are for atoms at rest. Vzz is the tensor's principal value of largest size. A coupling is the size of eQVzz/h, for the isotope's tabulated quadrupole moment Q (Stone, IAEA, INDC(NDS)-0833, 2021). A site's number counts its element's sites in the structure's order.", "Spin–orbit coupling is left out, which can move the gradients at and beside Sb. In our tests it moved some heavy elements' by next to nothing, and Bi's in Bi₂Se₃ by over half.", "The gradients are those of the magnetic state, whose order, uneven filling of the orbitals or slight distortion can give a site a gradient or an asymmetry that the structure's symmetry forbids. Where it makes a site's atoms differ, the largest is given. An NQR line leaves out the hyperfine field of that order, which would split it.", "The remaining notes are on the crystal's structure and ground state.", "In our tests on five chlorides and bromides, the gap in r²SCAN with a U was up to 1.5 eV too narrow. We have tested no fluoride, whose gap may be several eV too narrow.", "r²SCAN+U can choose the wrong magnetic order, or give one to a crystal that really has none."], "structure": {"cell": {"a": 8.434, "b": 6.785, "c": 7.943, "beta": 110.19}, "sites": [["V", "4a", 0, 0, 0], ["Sb", "4e", 0, 0.4957, 0.25], ["F", "4e", 0, 0.0688, 0.25], ["F", "8f", 0.0486, 0.3025, 0.5902], ["F", "8f", 0.2438, 0.4342, 0.9092]], "relaxed_in": "r²SCAN+U (U = 1 eV on V)", "starting_structure": "a calculated one from the Alexandria database"}, "values": {"sites": {"V": {"Vzz_1e21_V_per_m2": 4.82, "asymmetry": 0.76, "isotope": "51V", "quadrupole_coupling_size_MHz": 6.06, "highest_NQR_line_MHz": 1.22}, "Sb": {"Vzz_1e21_V_per_m2": -23.1, "asymmetry": 0.74, "Vzz_axis": "along b", "isotope": "121Sb", "quadrupole_coupling_size_MHz": 304, "highest_NQR_line_MHz": 83.9}, "F1": {"Vzz_1e21_V_per_m2": 7.81, "asymmetry": 0.27}, "F2": {"Vzz_1e21_V_per_m2": 12.3, "asymmetry": 0.37}, "F3": {"Vzz_1e21_V_per_m2": 10.7, "asymmetry": 0.1}}}, "ground_state": {"method": "r²SCAN+U", "program": "dft", "energy_above_hull_meV_per_atom": 135, "magnetic_order": "antiferromagnetic"}, "notes_on_the_results": {"notes": ["By Löwdin's projections, Sb's p orbital along the axis of Vzz holds 0.61 electrons, and the two across it 0.41 each on average. These counts move charge from anions to cations, so they compare only between sites with like neighbours, and to about 0.03 electron. In our tests such counts followed large changes of a gradient, but not always those of about 10%."]}, "run_times": {"this_property": ["r²SCAN+U single point with electric field gradients (14 atoms, 180 k-points, spin-polarised): 38 s on 16 vCPUs (AMD EPYC).", "r²SCAN+U single point (14 atoms, 180 k-points, spin-polarised): 39 s on 16 vCPUs (AMD EPYC).", "Together these used 21 vCPU-minutes."]}}